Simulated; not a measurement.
{"formula": "GaPSeS3", "space_group": "P1", "property": "point defect", "of": {"defect": "Fe on Ga's site"}, "method": {"name": "HSE06 supercell at one k-point, with the atoms held where r²SCAN left them after a search in PBEsol, and corrected for its size", "program": "VASP 6.6.1, with our DFT code for the band gap and the permittivities, and pydefect 0.10.1 for the correction", "known_error": "Twelve levels of V to Ni in five semiconductors, none an oxide or halide, lay 0.2 eV too near the valence band on average and up to 0.75."}, "notes": ["Charges from +3 to −3 were calculated, in a supercell of 48 atoms whose images lie 11.2 Å apart. There, at one mean-value k-point, away from Γ, VASP relaxed 39 defect structures with PBEsol, and then, with r²SCAN, the best at each charge that the defect held. A relaxation stops, often at its first step in the second functional, once it is predicted to gain under 4 meV more in the first or 8 meV in the second, and that gain is counted. One that runs out of steps may have up to 50 meV left. The size correction (after Kumagai and Oba) uses a static permittivity of 7.6 to 9.2 by axis.", "Only the nearest neighbours are listed, so longer bonds may be left out.", "The remaining notes are on the crystal's structure and ground state.", "The gap in r²SCAN is typically 20 to 30% too narrow, by our tests."], "caution": "Some of these results are doubtful; see the notes after them.", "values": {"host_band_gap_eV": 3.14, "stable_charges": null, "transition_levels": [{"charges": "0/-1", "above_valence_band_eV": 1.18, "below_conduction_band_eV": 1.96}, {"charges": "-1/-3", "above_valence_band_eV": null, "below_conduction_band_eV": null}]}, "structure": {"cell": {"a": 5.611, "b": 5.718, "c": 5.937, "alpha": 117.49, "beta": 118.06, "gamma": 90.1}, "sites": [["Ga", "1a", 0, 0, 0], ["P", "1a", 0.2567, 0.7616, 0.5057], ["Se", "1a", 0.8854, 0.4092, 0.2509], ["S", "1a", 0.1543, 0.0935, 0.7446], ["S", "1a", 0.3552, 0.8577, 0.2605], ["S", "1a", 0.5937, 0.6569, 0.7444]], "relaxed_in": "r²SCAN", "starting_structure": "a calculated one from the Open Quantum Materials Database"}, "ground_state": {"method": "r²SCAN", "program": "our DFT code", "energy_above_hull_meV_per_atom": 3, "magnetic_order": "none"}, "notes_on_the_results": {"notes": ["VASP then ran HSE06 on six of the defect's structures and on the perfect cell, with the atoms held. Those are the states that were stable in r²SCAN or might become so, with any other spin that lay lowest in PBEsol but that neither of the two could hold, and the hybrid hasn't tested any other charge. The valence-band top is the perfect cell's highest level, moved by r²SCAN's step from its k-point to the true top, and the gap of 3.1 eV is HSE06's by our DFT code.", "The study in r²SCAN has these doubts. At a charge of −3, but for the move of the conduction-band bottom to HSE06's, electrons are bound hardly more deeply than in the perfect crystal, if at all, and may lie on the host. So that charge isn't counted. Whether a charge more negative than −1 is stable isn't known, since that turns on an energy that this method can't give. The hybrid ran only on its structures, so a level beside a charge of −3 isn't settled here either.", "As the Fermi level rises through the gap, the defect's charge seems to go from 0 to −1, then −3. (0/−1) lies 1.18 eV above the valence-band top and 1.96 eV below the conduction-band bottom. (−1/−3) isn't settled, and came out 3.14 eV above the valence-band top and 0.00 eV below the conduction-band bottom. It takes more than one electron at once (negative U), and there the charge −2 lies 0.50 eV higher. No positive state was found to be stable in the gap (though the crossing (+1/0) lies only 0.16 eV inside the valence band).", "Counting from the valence-band top, the study from r²SCAN's energies, in the same gap, has (+1/0) at 0.21 eV; (0/−1) at 1.47 eV; (−1/−3) at 3.03 eV. Not all of that study's levels are settled.", "At a charge of −1, with four unpaired electrons and 95% of the atoms' spin on one Fe, it has 3 S at 2.28 Å and 1 Se at 2.41 Å, where Ga had 3 S at 2.31 Å and 1 Se at 2.41 Å. At a charge of 0, with five unpaired electrons and 86% of the atoms' spin on one Fe, it has 3 S at 2.28 Å and 1 Se at 2.41 Å, where Ga had 3 S at 2.31 Å and 1 Se at 2.41 Å. At a charge of −3, with four unpaired electrons and 94% of the atoms' spin on one Fe, it has 3 S at 2.29 Å and 1 Se at 2.41 Å, where Ga had 3 S at 2.31 Å and 1 Se at 2.41 Å, and one Se atom has moved 0.9 Å towards the defect's site.", "In HSE06 some of the charge is in a band at a charge of +3, so that state is left out.", "Where Fe has a partly filled d or f shell, its levels are less sure, since its structures and spins come from semilocal functionals, and a hybrid too can misplace such a shell. That near the conduction-band bottom, and at so high a charge, (−1/−3) may not lie in the gap at all, given the error of the correction for the cell's size.", "HSE06 often makes so wide a gap too narrow, by a few tenths of an eV or, in the widest, by over 2 eV, so levels may lie further from one edge or both than is given, and one just inside the true gap may be missed."]}, "run_times": {"this_property": ["Our DFT code, r²SCAN single point (6 atoms, 4×4×4 k-mesh): 14 s on 4 vCPUs (Intel Xeon).", "Our DFT code, HSE06 single point with band energies (6 atoms, 4×4×4 k-mesh, bands at 2 k-points): 35 s on 16 vCPUs (AMD EPYC).", "Our DFT code, r²SCAN single point with band energies (6 atoms, 5×5×5 k-mesh, bands at 4 k-points): 23 s on 4 vCPUs (Intel Xeon).", "Our DFT code, r²SCAN DFPT Γ-point phonons, permittivity and Born charges with their ground state (6 atoms, 120 k-points, further k-points of its own for the field's response): 30 s on 16 vCPUs (AMD EPYC).", "pydefect, finite-size charge corrections, 48 runs: 2 to 4 s each on 4 vCPUs, summing to 2.1 min.", "Its runs, timed or not, include those on the perfect crystal, and the semilocal search for the defect's structures."]}}